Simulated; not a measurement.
{"formula": "TaSi2", "space_group": "P6_422", "property": "pair of antisites", "of": {"defect": "Si and Ta on each other's sites", "charge": 0}, "method": {"name": "r²SCAN supercell, relaxed in a fixed cell", "program": "dft", "known_error": "It wasn't checked against measurement; in seven tests a larger cell changed it by up to 0.34 eV, and may change it by more where the two atoms aren't neighbours or leave their sites."}, "notes": ["Two nearby atoms of unlike elements, from among Si and Ta, were exchanged in a supercell of 72 atoms that repeats every 9.6 Å, and all atoms were relaxed in the fixed cell.", "The values leave out spin–orbit coupling."], "values": {"energy_to_exchange_two_nearby_atoms_eV": 4.89}, "structure": {"cell": {"a": 4.779, "c": 6.555}, "sites": [["Ta", "3c", 0.5, 0, 0], ["Si", "6i", 0.1583, 0.3166, 0]], "relaxed_in": "r²SCAN", "starting_structure": "a measured one from the Crystallography Open Database"}, "ground_state": {"method": "r²SCAN", "program": "dft", "energy_above_hull_meV_per_atom": 0, "magnetic_order": "none"}, "notes_on_the_results": {"notes": ["The cheapest pair is Si–Ta (2.83 Å), whose exchange takes 4.89 eV.", "The mean distance to the atoms that were nearest to each site goes from 2.69 to 2.82 Å with Ta on Si's site (4 Ta and 6 Si, which end at 2.59 to 3.22 Å) and from 2.70 to 2.71 Å with Si on Ta's site (1 Ta and 9 Si, which end at 2.50 to 3.13 Å). The distances that shorten by 0.4 Å or more, to under 3.6 Å, are 4 Si–Ta from 3.28 to 2.80 Å. One Ta atom moves by 0.8 Å.", "A learned potential (PET-OMat) gave DFT its first guesses, and found no other low minimum by pushing the atoms around this pair, leaving aside any in which it goes back. Also relaxed: Si–Ta (2.73 Å), 0.02 eV higher; Si–Ta (2.60 Å), 0.04 eV higher."]}, "run_times": {"this_property": ["The learned potential PET-OMat, relaxations of a supercell with an antisite pair (72 atoms, 3 defect positions): 47 s on 16 vCPUs (AMD EPYC).", "r²SCAN relaxation in a fixed cell, 2 runs (72 atoms, 18 k-points): 36 s (4 steps) and 91 s (6 steps) on 16 vCPUs (AMD EPYC).", "r²SCAN relaxation in a fixed cell, 2 runs (72 atoms, 18 k-points): 4 s (5 steps) and 5 s (6 steps) on one H100 GPU.", "r²SCAN single point, 5 runs: from 9 s (9 atoms, 144 k-points) to 5.1 min (72 atoms, 18 k-points, spin-polarised) on 4 vCPUs, summing to 13 min.", "r²SCAN single point, 4 runs (72 atoms): from 69 s to 5.3 min (both of those: 18 k-points, spin-polarised) on 16 vCPUs, summing to 15 min.", "r²SCAN single point, 2 runs (72 atoms): 5 s (18 k-points, spin-polarised) and 7 s (180 k-points) on one H100 GPU.", "Together these used 5.5 vCPU-hours and 21 s of an H100.", "Its runs, timed or not, include those on the perfect crystal."]}}